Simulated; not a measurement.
{"reaction": "[Hf(NHMe)4]2 → 2 Hf(NHMe)4", "what": "Splitting the dimer of tetrakis(methylamido)hafnium, in the gas", "ligands": {"NHMe": "methylamido"}, "about": "Each species is calculated as one uncharged molecule in vacuum, in its lowest form found, whatever its form in a real solid, liquid or vapour. Molecules are chosen to fill series, and some have never been made.", "series": ["Splitting the dimer of M(NHMe)4, in the gas", "Splitting the dimer of HfZ4, in the gas"], "method": {"program": "The DFT code, in Gaussian basis sets, with all electrons and scalar relativity (X2C).", "structures": "Shapes, conformers and spins were searched with the learned potential OrbMol-v2. The lowest few of each spin were then relaxed in PBE0-D3(BJ), which also gave the harmonic vibrations. That used x2c-TZVPPall on C and H, and the energies' basis on other atoms.", "energies": "Single points on those structures, each with a search for lower electronic states, in x2c-TZVPPall (quadruple zeta from K on) with added diffuse functions, and with no counterpoise correction. Open shells are unrestricted, and so is a singlet where that lowers it. Each species has the spin that is lowest in ωB97M-V, which is the main method. ωB97M(2) is a double hybrid.", "thermal_terms": "An ideal gas at 1 bar, of rigid rotors with PBE0-D3(BJ)'s unscaled harmonic vibrations. The entropy of modes under about 100 cm⁻¹ is damped by Grimme's formula. Only one conformer counts, so entropies and free energies of floppy molecules are rough. All the methods share these terms, and the spin–orbit shift.", "charges_and_bond_orders": "Intrinsic charges and spin populations come from the DFT code's own form of intrinsic atomic orbitals, and bond orders are Wiberg–Mayer indices in similar orbitals.", "spin_orbit_coupling": "Its shift is that of self-consistent two-component PBE0, in a triple-zeta basis with spin–orbit core potentials on heavy atoms. A light degenerate radical has its first-order lowering instead, and a free F, Cl or Br atom has its hydride's shift plus that lowering (an atom's from the DFT code's built-in PBE atom)."}, "check_against_measurements": "This reaction counts as unchecked, as the check had too few cases like it. On 20 measured enthalpies of splitting dimers (halides of Li, Na, K, Al, Ga, In, Sn and Fe, and Al2Me6), ωB97M-V is off by a mean of 5 kJ/mol (3.1%), and passes the marks that were set beforehand.", "check_of_the_search": "Of 139 random reactions that were searched again, with 2.5 times the effort and other random starts, 0 of 263 species and 2 of 32 saddles came out over 4 kJ/mol lower. The largest fall in a barrier was 41 kJ/mol (13%). The reaction enthalpies moved by a mean of 0.1 kJ/mol (0.04%). That leaves out 1 whose repeat hadn't ended.", "products_less_reactants": {"enthalpy_at_298_K_kJ_per_mol": {"ωB97M-V": 175.8, "PBE0-D3(BJ)": 155.4, "r²SCAN-D4": 151.5, "ωB97M(2)": 185.9}, "agreement": "The 4 values agree on its sign. They span 34 kJ/mol, or 20% of ωB97M-V's.", "its_parts_kJ_per_mol": {"ωB97M-V electronic energy": 185.4, "spin–orbit shift": -0.7, "PBE0-D3(BJ) zero-point energy": -13.4, "heating to 298 K": 4.5}, "PBE0-D3(BJ)_entropy_at_298_K_J_per_mol_K": 261, "ωB97M-V_Gibbs_energy_at_1_bar_kJ_per_mol": {"298 K": 98, "500 K": 47, "700 K": -2}, "D3(BJ)_dispersion's_part_of_PBE0's_value_kJ_per_mol": 51.7}, "ceilings_on_the_rate": {"method": "A rough ceiling, as no path was searched: the equilibrium constant, times the rate at which the two products would rejoin if every collision of hard spheres 5 Å across did so, and at most kT/h. A barrier to rejoining, a change of spin or the need to line up makes the real rate lower, perhaps by powers of ten. It's the forward rate alone, in the high-pressure limit, so a small molecule at a reactor's pressure can be far slower, and a surface far faster. The rates aren't checked against measurements, and an error of 10 kJ/mol changes one 8-fold at 300 °C. The methods share their entropies, whose error can be tenfold too, and isn't in the spread.", "200 °C": {"log10_of_the_rate_per_s": {"ωB97M-V": 3.3, "PBE0-D3(BJ)": 5.5, "r²SCAN-D4": 5.9, "ωB97M(2)": 2.1}, "spread_across_methods_in_powers_of_ten": 3.8, "in_ωB97M-V": {"set_by": "the products' parting", "ΔH_kJ_per_mol": 174, "log10_of_the_prefactor_of_exp(−ΔH/RT)_per_s": 22.5}}, "300 °C": {"log10_of_the_rate_per_s": {"ωB97M-V": 6.5, "PBE0-D3(BJ)": 8.4, "r²SCAN-D4": 8.7, "ωB97M(2)": 5.6}, "spread_across_methods_in_powers_of_ten": 3.1, "in_ωB97M-V": {"set_by": "the products' parting", "ΔH_kJ_per_mol": 173, "log10_of_the_prefactor_of_exp(−ΔH/RT)_per_s": 22.3}}, "400 °C": {"log10_of_the_rate_per_s": {"ωB97M-V": 8.7, "PBE0-D3(BJ)": 10.3, "r²SCAN-D4": 10.6, "ωB97M(2)": 8.0}, "spread_across_methods_in_powers_of_ten": 2.7, "in_ωB97M-V": {"set_by": "the products' parting", "ΔH_kJ_per_mol": 172, "log10_of_the_prefactor_of_exp(−ΔH/RT)_per_s": 22.1}}}, "species": [{"species": "[Hf(NHMe)4]2", "name": "tetrakis(methylamido)hafnium dimer", "formula": "C8H32Hf2N8", "spin": "singlet", "starts_relaxed": {"by the learned potential": 100, "by DFT, until clearly higher": 4}, "in_PBE0-D3(BJ)": {"bonds_to_the_centre": [{"ligand": "NHMe", "count": 4, "distances_Å": {"Hf–N": 2.058}, "bond_order": 0.97, "relaxed_force_constant_N_per_m": 270, "ligand's_intrinsic_charge_e": -0.36}, {"ligand": "NHMe", "count": 1, "binds": "bridging", "distances_Å": {"Hf–N": [2.118, 2.535]}, "sum_of_those_bonds'_orders": 1.03, "ligand's_intrinsic_charge_e": -0.32}, {"ligand": "NHMe", "count": 1, "binds": "bridging", "distances_Å": {"Hf–N": [2.295, 2.305]}, "sum_of_those_bonds'_orders": 0.87, "ligand's_intrinsic_charge_e": -0.39}, {"ligand": "NHMe", "count": 1, "binds": "bridging", "distances_Å": {"Hf–N": [2.137, 2.44]}, "sum_of_those_bonds'_orders": 1.01, "ligand's_intrinsic_charge_e": -0.33}, {"ligand": "NHMe", "count": 1, "distances_Å": {"Hf–N": 2.047}, "bond_order": 0.96, "relaxed_force_constant_N_per_m": 297, "ligand's_intrinsic_charge_e": -0.36}], "angles_degrees": {"N–Hf–N": [66, 70, 79, 83, 87, 91, 93, 94, 99, 102, 104, 148, 161, 164]}, "distance_between_the_centres_Å": 3.189, "bond_order_between_the_centres": 0.05, "centre's_charge_e": {"intrinsic": 1.37, "Bader": 2.52}, "dipole_moment_D": 1.4, "highest_filled_level_eV": -5.88, "orbital_gap_eV": 5.39, "zero_point_energy_kJ_per_mol": 1132.5, "entropy_at_298_K_J_per_mol_K": 824, "strongest_harmonic_infrared_bands_[cm⁻¹,km/mol]": [[706, 281], [1127, 316], [2973, 317], [2993, 270], [3013, 309]], "atoms_Å": "Hf 0.000 0.000 0.000; C 2.331 -1.004 1.979; N 0.979 -1.047 1.476; H 2.382 -0.734 3.043; H 2.868 -1.957 1.867; H 2.909 -0.248 1.441; H 0.431 -1.723 1.992; C -0.584 -2.918 -1.907; N 0.370 -1.834 -1.710; H -0.164 -3.736 -2.503; H -0.920 -3.343 -0.955; H -1.459 -2.547 -2.442; H 1.150 -2.192 -1.169; C -3.080 -0.246 0.722; N -1.898 -0.786 0.086; H -3.860 0.039 0.001; H -3.538 -0.950 1.430; H -2.820 0.652 1.285; H -2.136 -1.622 -0.430; C -0.551 3.165 0.663; N -0.151 1.811 0.949; H -0.936 3.246 -0.357; H -1.355 3.518 1.322; H 0.275 3.884 0.750; H 0.165 1.743 1.909; Hf 0.764 -0.272 -3.085; C 2.710 1.471 -1.058; N 1.960 0.228 -1.191; H 3.077 1.640 -0.039; H 3.571 1.522 -1.737; H 2.073 2.326 -1.297; H 2.575 -0.534 -0.923; C -0.456 -1.736 -5.582; N -0.602 -0.722 -4.557; H 0.534 -2.199 -5.519; H -1.190 -2.547 -5.484; H -0.547 -1.331 -6.597; H -1.513 -0.288 -4.621; C -1.814 1.467 -2.401; N -0.412 1.204 -2.082; H -2.338 0.522 -2.551; H -2.330 1.976 -1.581; H -1.931 2.075 -3.304; H 0.058 2.085 -1.903; C 2.734 0.090 -5.578; N 2.488 0.007 -4.153; H 3.176 1.050 -5.871; H 3.402 -0.702 -5.939; H 1.794 -0.006 -6.124; H 3.348 0.135 -3.636"}}, {"species": "Hf(NHMe)4", "name": "tetrakis(methylamido)hafnium", "formula": "C4H16HfN4", "spin": "singlet", "starts_relaxed": {"by the learned potential": 32, "by DFT, until clearly higher": 3}, "in_PBE0-D3(BJ)": {"bonds_to_the_centre": [{"ligand": "NHMe", "count": 4, "distances_Å": {"Hf–N": 2.037}, "bond_order": 0.99, "relaxed_force_constant_N_per_m": 299, "ligand's_intrinsic_charge_e": -0.36}], "angles_degrees": {"N–Hf–N": [107, 108, 109, 110, 111, 112]}, "centre's_charge_e": {"intrinsic": 1.42, "Bader": 2.48}, "dipole_moment_D": 0.38, "highest_filled_level_eV": -6.1, "orbital_gap_eV": 5.79, "zero_point_energy_kJ_per_mol": 559.6, "entropy_at_298_K_J_per_mol_K": 543, "strongest_harmonic_infrared_bands_[cm⁻¹,km/mol]": [[554, 151], [1114, 189], [1123, 156], [2991, 446], [3037, 159]], "atoms_Å": "Hf 0.000 0.000 0.000; C -0.789 -0.359 3.037; N -0.474 0.501 1.916; H -0.106 -0.215 3.883; H -0.708 -1.408 2.741; H -1.811 -0.217 3.408; H -0.566 1.476 2.171; C -1.762 2.128 -1.348; N -0.433 1.564 -1.218; H -2.163 2.042 -2.365; H -1.804 3.185 -1.061; H -2.460 1.599 -0.690; H 0.236 2.048 -1.800; C 2.709 -1.215 -1.021; N 1.993 -0.393 -0.066; H 3.200 -2.077 -0.552; H 2.014 -1.612 -1.765; H 3.478 -0.654 -1.566; H 2.610 -0.061 0.663; C -0.812 -3.000 -0.049; N -0.971 -1.680 -0.623; H -1.726 -3.373 0.428; H -0.036 -2.982 0.724; H -0.493 -3.745 -0.787; H -1.638 -1.690 -1.381"}}], "notes_on_the_results": {"remarks": ["The dimer is bridged by 3 NHMe."]}, "run_times": ["search over shapes, conformers and spins, with the learned potential OrbMol-v2, 2 runs (25 to 50 atoms): 329 to 2,329 s each on 4 vCPUs (AMD EPYC).", "PBE0-D3(BJ) relaxations and vibrations, in the DFT code (50 atoms): 1,709 s on 32 vCPUs (AMD EPYC).", "single points in four functionals, with PBE0's charges and bond orders, in the DFT code (50 atoms): 413 s on 32 vCPUs (Intel Xeon).", "PBE0-D3(BJ) relaxations and vibrations, in the DFT code (25 atoms): 703 s on 16 vCPUs (AMD EPYC).", "single points in four functionals, with PBE0's charges and bond orders, in the DFT code (25 atoms): 180 s on 16 vCPUs (AMD EPYC).", "PBE0 single points without and with spin–orbit coupling, in the DFT code (50 atoms): 64 s on 16 vCPUs (AMD EPYC).", "PBE0 single points without and with spin–orbit coupling, in the DFT code (25 atoms): 32 s on 8 vCPUs (AMD EPYC)."]}